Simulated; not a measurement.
{"subject": "Diffusion of one Al adatom on W(211)", "series": ["Adatoms on W(211), in which the adatom changes", "Al adatoms on metals' bcc (211) faces, in which the substrate's metal changes"], "substrate": "The cell has W₈₄ and one adatom, in 10.93 × 13.38 Å at 90°, and is 23.1 Å high. It was cut from the bcc crystal (a = 3.154 Å in PBEsol), with close-packed rows along x, and its lowest 36 atoms are held. The clean slab was relaxed in each semilocal method, also from one random shake, which found nothing lower by over 0.02 eV. No other reconstruction was tried, whatever the real face does.", "method": {"PBEsol": "Plane-wave PAW in the DFT code, with a cutoff of 420 eV (the middle of a smooth one), 3 × 3 k-points centred on Γ, Gaussian smearing of 0.15 eV extrapolated to zero, and a dipole correction. Sites and saddles were run without spin, unless a test of each found a lower magnetic state. Each site and saddle is converged to 0.03 eV/Å on DFT's own forces, and each saddle's DFT curvature along its path is negative or nearly zero, unless a doubt says otherwise. Forces had an SCF tolerance of 1e-6 eV an atom, which is looser than the default. Each energy had the default, and the program's search for lower electronic states. In a magnetic slab that search keeps the order of the slab's moments.", "r²SCAN+rVV10": "Converged in the same way at its own lattice constant (+0.2%), with a cutoff of 450 eV. Its points began at PBEsol's, and it had no search of its own for other sites or paths.", "RPBE": "Converged in the same way at its own lattice constant (+1.4%), with a cutoff of 420 eV. Its points began at PBEsol's, and it had no search of its own for other sites or paths.", "search": "The learned potential PET-MAD-S v1.6.0, corrected to this case's 29 PBEsol points, proposed the structures. From 9 unlike places it found 1 site and traced 2 paths between sites, and 2 exchanges with one surface atom, of which DFT followed the lowest if it came within about 0.6 eV of the hops. Every energy here is DFT's, but which sites a saddle joins, and the stability of each point in other directions, rest on that corrected potential.", "left_out": "The energies have no zero-point or thermal part, and no spin–orbit coupling. The cell is neutral, and the surface has no defects but those named."}, "known_errors": ["Against 87 measured barriers on flat faces, mostly of metals, r²SCAN+rVV10's median error is 26% (0.08 eV), more often too high than too low, which misses our mark of 20%. Between cases that share an adatom or a substrate and differ by over 0.1 eV, it has the right order in 169 of 186 pairs, with a mean error of 47% of the mean difference. The measurements have errors too, and those of different laboratories sometimes differ severalfold. On the 67 that all three have, the median errors are 25% in r²SCAN+rVV10, 26% in PBEsol and 19% in RPBE.", "Against 26 measured adsorption energies of metal atoms, nearly all on metals, r²SCAN+rVV10's median error is 26% (0.53 eV; always guessing the measured median gives 15%), and it binds too strongly in 21. That misses our mark of 10%.", "A harder search from other starts, begun on another potential, was made for 24 random cases of this sort. It changed none of 31 barriers by over 0.03 eV, and 2 more had a value in only one of the searches. Rearranged structures are only met by chance, and it met one over 0.1 eV below the usual search's lowest in 1 of those cases. In one its lowest site was 1.6 eV (20%) higher.", "In 15 random cases on flat metals, two more layers with a finer k-mesh and more vacuum changed barriers by a mean of 0.01 eV (2% of their mean size) and at most 0.03 eV, and adsorption energies by a mean of 0.04 eV (1% or less of their mean size) and at most 0.14 eV. In 1 case the larger cell gave no barrier. In one more the two cells' lowest sites were unlike structures, 2.8 eV apart.", "In 11 random cases on flat metals, a wider cell changed barriers by a mean of 0.01 eV (3% of their mean size) and at most 0.07 eV, and adsorption energies by a mean of 0.04 eV (1% of their mean size) and at most 0.11 eV. In one more the two cells' lowest sites were unlike structures, 1.1 eV apart."], "meanings": "An adsorption energy is from the clean slab and the free atom, and is negative where the atom binds. A barrier for hopping is the highest saddle on the lowest route that was found from the adatom's lowest site to a copy of it, less that site's energy. A structure counts as rearranged, and not as a site, if an atom of the slab has left its place, or if the adatom lies over 2 Å below where it would touch the slab from above (by covalent radii). In an exchange the adatom takes a surface atom's place, and that atom becomes the adatom. Its barrier also counts from the lowest site.", "doubts": ["Some of these results are doubtful; see the notes after them."], "energies_eV": {"barrier for hopping, in the easiest direction": {"PBEsol": 0.458, "r²SCAN+rVV10": 0.49, "RPBE": 0.432}, "barrier for hopping, in any other direction": {"PBEsol": 1.755, "r²SCAN+rVV10": 1.806, "RPBE": 1.574}, "barrier for exchange with a surface atom": {"PBEsol": 2.263, "r²SCAN+rVV10": 2.408, "RPBE": 2.147}, "adsorption energy": {"PBEsol": -5.006, "r²SCAN+rVV10": -5.044, "RPBE": -4.252}}, "agreement_between_methods": ["The barrier for hopping spans 0.058 eV among these 3 methods, or 13% of their mean size.", "The adsorption energy spans 0.792 eV among these 3 methods, or 17% of their mean size.", "Of the easiest hop and exchange, the easiest hop is lower in PBEsol, r²SCAN+rVV10 and RPBE.", "They agree on the sign of each energy that more than one of them gives."], "rates_per_second": {"about": "At 25, 100, 250 and 400 °C, for crossing one copy of that saddle from the site that its barrier counts from, by transition-state theory with no tunnelling or recrossing. Every method takes PBEsol's prefactors, which treat the adatom alone, on a held slab, as a quantum harmonic oscillator. The prefactors haven't been checked against measurements, and an error of 0.1 eV in a barrier changes a rate 49-fold at 25 °C and 5.6-fold at 400 °C.", "hopping, in the easiest direction": {"prefactor": "4.6e12, 4.6e12, 4.5e12, 4.5e12 (from vibrations of 4.3, 6.9 and 8.4 THz at the site, and 6.8 and 8.2 THz across the saddle)", "PBEsol": "8.3e4, 3.0e6, 1.7e8, 1.7e9", "r²SCAN+rVV10": "2.4e4, 1.1e6, 8.6e7, 9.7e8", "RPBE": "2.3e5, 6.7e6, 3.1e8, 2.6e9", "fastest_over_slowest": "9.6, 6.1, 3.6, 2.7"}, "hopping, in any other direction": {"prefactor": "8.0e12, 7.8e12, 7.7e12, 7.6e12 (from vibrations of 4.3, 6.9 and 8.4 THz at the site, and 4.3 and 7.8 THz across the saddle)", "PBEsol": "1.7e-17, 1.6e-11, 9.5e-5, 5.5e-1", "r²SCAN+rVV10": "2.4e-18, 3.2e-12, 3.1e-5, 2.3e-1", "RPBE": "2.0e-14, 4.3e-9, 5.3e-3, 1.3e1", "fastest_over_slowest": "8.3e3, 1.4e3, 1.7e2, 55"}, "exchange with a surface atom": {"prefactor": "4.6e12, 4.6e12, 4.5e12, 4.5e12 (assumed to be that for hopping in the easiest direction, so these rates may be tenfold off or more)", "PBEsol": "2.6e-26, 1.2e-18, 7.2e-10, 5.1e-5", "r²SCAN+rVV10": "9.1e-29, 1.4e-20, 2.9e-11, 4.2e-6", "RPBE": "2.3e-24, 4.6e-17, 9.4e-9, 3.8e-4", "fastest_over_slowest": "2.6e4, 3.4e3, 3.3e2, 90"}}, "routes_in_PBEsol": {"barrier for hopping, in the easiest direction": "The route runs along the close-packed rows. On the corrected potential the route has 1 move, of 2.7 Å, and advances by (2.7, 0.0) Å.", "barrier for hopping, in any other direction": "The route runs across the close-packed rows. On the corrected potential the route has 1 move, of 4.5 Å, and advances by (0.0, 4.5) Å.", "barrier for exchange with a surface atom": "On the corrected potential the W atom that is pushed out ends 5.2 Å from where the adatom was, across the close-packed rows."}, "sites_and_saddles_in_PBEsol": {"lowest site": {"nearest_neighbours_A": "1 W at 2.61, 2 W at 2.70, 1 W at 2.95, 2 W at 3.08", "height_over_the_clean_slab's_outermost_atom_A": 1.23, "most_displaced_atom_of_the_slab": "W, by 0.13 Å", "adatom's_Bader_charge_e": 0.67, "adatom's_Hirshfeld_moment_muB": 0.0, "change_in_the_work_function_eV": 0.06, "atoms_around_the_adatom_A": "Al 0.00 0.00 0.00; W 0.92 0.00 -2.44; W -0.89 -2.24 -1.21; W -0.89 2.24 -1.21; W -1.86 0.00 -2.29; W 1.82 2.17 -1.21; W 1.82 -2.17 -1.21"}, "saddle of the hop in the easiest direction": {"energy_over_the_lowest_site_eV": 0.458, "nearest_neighbours_A": "1 W at 2.65, 2 W at 2.68", "height_over_the_clean_slab's_outermost_atom_A": 1.4, "most_displaced_atom_of_the_slab": "W, by 0.11 Å", "adatom's_Bader_charge_e": 0.67, "adatom's_Hirshfeld_moment_muB": 0.0, "change_in_the_work_function_eV": 0.08, "adatom's_rough_share_of_the_motion_along_the_path": 0.97, "atoms_around_the_adatom_A": "Al 0.00 0.00 0.00; W -0.47 0.00 -2.60; W 0.50 2.23 -1.39; W 0.50 -2.23 -1.39; W 2.27 0.00 -2.50; W -2.18 2.20 -1.37; W -2.18 -2.21 -1.37; W -3.19 0.00 -2.50; W 3.23 -2.22 -1.40; W 3.24 2.22 -1.40"}, "saddle of the hop in another direction": {"energy_over_the_lowest_site_eV": 1.755, "nearest_neighbours_A": "1 W at 2.61, 1 W at 2.66", "height_over_the_clean_slab's_outermost_atom_A": 2.24, "most_displaced_atom_of_the_slab": "W, by 0.04 Å", "adatom's_Bader_charge_e": 0.5, "adatom's_Hirshfeld_moment_muB": 0.0, "change_in_the_work_function_eV": -0.04, "adatom's_rough_share_of_the_motion_along_the_path": 0.99, "atoms_around_the_adatom_A": "Al 0.00 0.00 0.00; W 1.34 0.00 -2.24; W -1.44 0.00 -2.23; W 0.30 2.23 -3.34; W 0.30 -2.23 -3.34; W 4.03 0.00 -2.22"}, "saddle of the exchange": {"energy_over_the_lowest_site_eV": 2.263, "nearest_neighbours_A": "1 W at 2.63, 1 W at 2.66, 1 W at 2.68, 1 W at 2.98, 1 W at 3.04", "height_over_the_clean_slab's_outermost_atom_A": 0.99, "most_displaced_atom_of_the_slab": "W, by 1.20 Å, with its neighbours 1 W at 2.47, 1 W at 2.49, 1 Al at 2.68, 1 W at 2.70 Å", "adatom's_Bader_charge_e": 0.67, "adatom's_Hirshfeld_moment_muB": 0.0, "change_in_the_work_function_eV": -0.02, "adatom's_rough_share_of_the_motion_along_the_path": 0.24, "atoms_around_the_adatom_A": "Al 0.00 0.00 0.00; W -1.38 0.71 -2.13; W 1.45 0.67 -2.13; W 0.00 -2.63 -0.53; W 2.41 -1.47 -0.94; W -0.32 2.86 -0.98; W -2.88 -1.54 -1.02; W 0.46 -1.58 -3.29; W 2.41 2.87 -0.99"}, "end of the exchange": {"nearest_neighbours_A": "1 W at 2.72, 1 W at 2.76, 1 W at 2.77, 1 W at 2.79, 1 W at 2.81, 1 W at 2.97, 1 W at 3.03, 1 W at 3.04, 1 W at 3.22", "height_over_the_clean_slab's_outermost_atom_A": 0.17, "most_displaced_atom_of_the_slab": "W, by 3.01 Å, with its neighbours 1 W at 2.41, 2 W at 2.63 Å", "place": "in the place of the atom that it pushed out", "adatom's_Bader_charge_e": 0.95, "adatom's_Hirshfeld_moment_muB": 0.0, "change_in_the_work_function_eV": -0.07, "atoms_around_the_adatom_A": "Al 0.00 0.00 0.00; W 0.78 0.00 -2.61; W 2.76 0.01 -0.19; W -2.77 -0.02 -0.14; W -1.07 2.24 -1.26; W -1.00 -2.23 -1.40; W -1.76 -2.22 0.88; W 1.67 2.20 -1.26; W 1.71 -2.18 -1.26; W -1.94 0.02 -2.57"}}, "clean_surface": {"work_function_eV": {"PBEsol": 4.35, "r²SCAN+rVV10": 4.4, "RPBE": 4.12}, "top_layer's_d_band_centre_from_the_Fermi_level_eV": {"PBEsol": {"W": -0.02}}, "largest_Hirshfeld_moment_of_an_atom_muB": {"PBEsol": 0.0, "r²SCAN+rVV10": 0.44, "RPBE": 0.0}}, "free_atom": {"moment_muB": {"PBEsol": 1.0, "r²SCAN+rVV10": 1.0, "RPBE": 1.0}}, "notes_on_the_results": {"doubts": ["For the lowest site, saddle of the hop in the easiest direction, saddle of the hop in another direction and clean slab, the program warned in r²SCAN+rVV10 that it couldn't confirm the electronic state as the lowest.", "The clean slab is magnetic in r²SCAN+rVV10 (up to 0.44 μB on an atom), but not in PBEsol and RPBE. That magnetism may be an error of the functional, which its values then carry."]}, "run_times": ["r²SCAN+rVV10 relaxation of a bulk metal in the DFT code (1 atoms): 9 s on 8 vCPUs (AMD EPYC).", "r²SCAN+rVV10 relaxation of a clean slab (84 atoms): 4,214 s on 16 vCPUs (AMD EPYC).", "PBEsol relaxation of a bulk metal in the DFT code (1 atoms): 8 s on 8 vCPUs (AMD EPYC).", "PBEsol relaxation of a clean slab, 2 runs (84 atoms): 179 to 301 s each on 16 vCPUs (AMD EPYC).", "search for sites and paths on the learned potential PET-MAD-S v1.6.0 (85 atoms): 182 s on 8 vCPUs (AMD EPYC).", "PBEsol single points that steer the search in the DFT code, 3 runs (85 atoms): 9 to 18 s each on one H100.", "search for sites and paths on the learned potential PET-MAD-S v1.6.0, corrected to the DFT points so far, 4 runs (85 atoms): 181 to 395 s each on 8 vCPUs (AMD EPYC, Intel Xeon).", "PBEsol points that settle a minimum, and its search for lower states, in the DFT code, 3 runs (85 atoms): 49 to 52 s each on one H100.", "PBEsol points that settle a saddle, and its search for lower states, in the DFT code, 3 runs (85 atoms): 34 to 49 s each on one H100.", "PBEsol single point of a clean slab, with the search for lower states, in the DFT code (84 atoms): 324 s on 16 vCPUs (AMD EPYC).", "PBEsol states of a free atom in the DFT code (1 atoms): 65 s on 8 vCPUs (AMD EPYC).", "PBEsol single points for the adatom's vibrations in the DFT code, 3 runs (85 atoms): 23 to 27 s each on one H100.", "r²SCAN+rVV10 single point of a clean slab, with the search for lower states, in the DFT code (84 atoms): 3,521 s on 16 vCPUs (AMD EPYC).", "r²SCAN+rVV10 states of a free atom in the DFT code (1 atoms): 222 s on 8 vCPUs (AMD EPYC).", "r²SCAN+rVV10 points that settle a minimum, and its search for lower states, in the DFT code (85 atoms): 183 s on one H100.", "r²SCAN+rVV10 points that settle a saddle, and its search for lower states, in the DFT code, 3 runs (85 atoms): 144 to 186 s each on one H100.", "RPBE relaxation of a bulk metal in the DFT code (1 atoms): 7 s on 8 vCPUs (AMD EPYC).", "RPBE relaxation of a clean slab, 2 runs (84 atoms): 270 to 388 s each on 16 vCPUs (AMD EPYC).", "RPBE single point of a clean slab, with the search for lower states, in the DFT code (84 atoms): 469 s on 16 vCPUs (AMD EPYC).", "RPBE states of a free atom in the DFT code (1 atoms): 41 s on 8 vCPUs (AMD EPYC).", "RPBE points that settle a minimum, and its search for lower states, in the DFT code (85 atoms): 31 s on one H100.", "RPBE points that settle a saddle, and its search for lower states, in the DFT code, 3 runs (85 atoms): 40 to 55 s each on one H100."]}